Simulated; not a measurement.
{"formula": "YIr6Si4", "space_group": "P-6m2", "property": "plasma frequency and Fermi velocity", "method": {"name": "r²SCAN", "program": "The DFT code and BoltzTraP2 26.3.1", "known_error": "In our tests on 28 metals, its plasma frequencies missed the measured ones by 13% in the median and were mostly too high, most of all in the magnets Fe and FeSn, at 1.7 and 2.6 times the measured."}, "notes": ["BoltzTraP2 interpolated the bands from 720 irreducible k-points. The sums over the Fermi surface are at 300 K, without spin–orbit coupling. The plasma frequency is Drude's, unscreened. All electrons are taken to have one mean free path λ, which isn't calculated. Correlations that make electrons heavier are left out."], "structure": {"cell": {"a": 6.986, "c": 3.816}, "sites": [["Y", "1a", 0, 0, 0], ["Ir", "3j", 0.5329, 0.4671, 0], ["Ir", "3k", 0.1978, 0.8022, 0.5], ["Si", "1c", "1/3", "2/3", 0], ["Si", "3k", 0.8033, 0.1967, 0.5]], "relaxed_in": "r²SCAN", "starting_structure": "a calculated one from the Alexandria database"}, "values": {"plasma_frequency_eV": 2.73, "rms_fermi_velocity_1e5_m_per_s": 3.79, "resistivity_times_mean_free_path_1e-16_ohm_m2": 28.5, "lowest_plasma_frequency_eV": 2.45, "highest_plasma_frequency_eV": 3.23, "resistivity_times_mean_free_path_along_best_axis_1e-16_ohm_m2": 22.8, "resistivity_times_mean_free_path_along_worst_axis_1e-16_ohm_m2": 32.5}, "ground_state": {"method": "r²SCAN", "program": "dft", "energy_above_hull_meV_per_atom": 2, "magnetic_order": "none"}, "notes_on_the_results": {"notes": ["The plasma frequency is 2.45 eV in the ab plane and 3.23 along c, with a root mean square of 2.73. On their own k-mesh, these sums have 0.29 states per eV and atom at the Fermi level.", "The resistivity times λ is 32.5 × 10⁻¹⁶ Ω m² in the ab plane and 22.8 along c, with a harmonic mean of 28.5."]}, "run_times": {"this_property": ["r²SCAN single point with band energies (11 atoms, 360 k-points, bands at 56 k-points): 23 s on 4 vCPUs (AMD EPYC).", "r²SCAN single point with band energies, 6 runs (11 atoms, 360 k-points): from 10 s (bands at 126 k-points) to 28 s (bands at 320 k-points) on 16 vCPUs (AMD EPYC), summing to 2.2 min.", "BoltzTraP2, band interpolation and Boltzmann transport, 4 runs (11 atoms, 6 bands): from 3 s (56 irreducible k-points) to 8 s (720 irreducible k-points) on 4 vCPUs (AMD EPYC), summing to 20 s.", "Together these used 38 vCPU-minutes."]}}